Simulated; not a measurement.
{"formula": "Fe2Ni9Au", "space_group": "P4/mmm", "property": "magnetic moments under pressure", "method": {"name": "r²SCAN, from cells of slightly less and more volume with the shape and atoms relaxed, at 0 K", "program": "dft", "known_error": "In our tests of r²SCAN on three strongly magnetic metals, the net moment's fall with pressure was within 12% of the measured one in two of them, but three times too small in YFe₂, and in 29 crystals whose d ln m/d ln V was 1 or more, another meta-GGA found no magnetic order in half, and typically differed by a factor of two in the rest."}, "notes": ["The values leave out spin–orbit coupling.", "The remaining notes are on the crystal's structure and ground state.", "r²SCAN puts the magnetic metals Cr, Fe and Co too low in energy beside many of their compounds, so one that has been made can seem unstable, most of all where that element is among its competing phases.", "r²SCAN can give a metal moments that are too large, or that the real one lacks, and can choose the wrong order."], "values": {"log_moment_slope_with_log_volume": 0.47, "hydrostatic_bulk_modulus_GPa": 207}, "structure": {"cell": {"a": 3.57, "c": 10.664}, "sites": [["Fe", "2g", 0, 0, 0.3367], ["Ni", "1c", 0.5, 0.5, 0], ["Ni", "2e", 0, 0.5, 0.5], ["Ni", "2h", 0.5, 0.5, 0.339], ["Ni", "4i", 0, 0.5, 0.1797], ["Au", "1a", 0, 0, 0]], "relaxed_in": "r²SCAN", "starting_structure": "a guess, made by putting other elements into a known structure and scaling its cell"}, "ground_state": {"method": "r²SCAN", "program": "dft", "energy_above_hull_meV_per_atom": 35, "magnetic_order": "ferromagnetic"}, "notes_on_the_results": {"notes": ["With 2% less and more volume (steps of 0.02 in ln V), and the shape and atoms relaxed, in the same magnetic order, the pressure changes by +4.35 and −3.95 GPa, which is a bulk modulus of 207 GPa. Each 1% of volume changes a by 0.34% and c by 0.33%.", "The integral of the spin density's size, which is 1.23 μB per atom, changes by −0.96% when squeezed and by +0.91% when stretched, so d ln m/d ln V is 0.47. The net moment changes by −0.081 and +0.074 μB per formula unit."]}, "run_times": {"this_property": ["r²SCAN relaxation in a fixed cell, 5 runs (12 atoms, 726 k-points, spin-polarised): from 11 s (1 step) to 39 s (3 steps) on 16 vCPUs, summing to 1.9 min."]}}